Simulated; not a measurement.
{"formula": "Cu3Sn(PO4)4", "space_group": "Pm", "property": "relaxed structure and formation energy", "method": {"name": "r²SCAN", "program": "dft", "known_error": "On oxides and halides in our tests, it missed measured formation enthalpies by 0.07 eV per atom and volumes by 1% on average. Its competing phases and elements may have used any of our builds. Put on one zero, their energies agreed within 0.13 meV per atom in nine of ten, but about one magnetic run in fifty ended in another state."}, "notes": ["A learned potential took the relaxation's first steps, and DFT finished it. No distortion of lower symmetry was looked for, except any that an order of spins or orbitals brings, so the crystal may be unstable against one.", "The values with spin–orbit coupling rest on a further run, with no atom moved and the spins started along c. All the others leave it out.", "The hull is built from a list of measured and predicted phases of these elements, in the same method. Most of those were relaxed by a learned potential and then loosely by DFT, which in a few left the potential's cell as it was.", "In our tests the cohesive energies of 22 transition metals missed by 0.4 eV per atom on average, and a compound carries its elements' errors in proportion.", "A label such as Cu1 counts that element's sites, in the structure's order.", "The formation energy is relative to fcc Cu, grey Sn, black P (measured enthalpies usually start from red P or else from white P, which lies higher) and O₂ molecules.", "Our list of phases has no other structure of this formula, so none was compared.", "The relaxed crystal is itself among the listed phases, one from the Materials Project.", "Its gap is called direct or indirect in the zone of the magnetic cell, which is twice as large as the crystal's primitive cell and folds its bands.", "r²SCAN can choose the wrong magnetic order, or give one to a crystal that really has none."], "caution": "Some of these results are doubtful; see the notes after them.", "values": {"formation_energy_eV_per_atom": -1.757, "energy_above_hull_meV_per_atom": 80, "cohesive_energy_eV_per_atom": 4.84, "band_gap_eV": 0.32, "gap_is_direct": false, "least_direct_gap_eV": 0.49, "density_g_per_cm3": 3.84, "volume_Å3_per_atom": 12.43, "magnetic_order": "antiferromagnetic", "kind_of_order_is_decided_in_this_method": true, "net_moment_μB_per_formula_unit": 0.0, "formation_energy_with_spin_orbit_eV_per_atom": -1.756, "band_gap_with_spin_orbit_eV": 0.31, "dimensions_of_bonding": 3, "is_polar": true, "nearest_neighbours_Å": {"P–O": 1.51, "Cu–O": 1.83, "Sn–O": 1.99}, "neighbours": {"Cu1 and Cu3": "4 O at 1.83 to 1.86 Å [CuO₄, with angles of 88 to 164°]", "Cu2": "4 O (2 at 1.86 and 2 at 1.94 Å) [CuO₄, with angles of 90, 94, 145 and 166°]", "Sn": "6 O at 1.99 to 2.17 Å", "P1, P2, P3 and P4": "4 O at 1.51 to 1.57 Å", "O1, O2, O3, O4, O6, O8, O9 and O11": "1 P at 1.51 to 1.55 Å and 1 Cu at 1.83 to 1.86 Å (P–O–Cu 120 to 138°)", "O5, O7 and O12": "1 P at 1.52 to 1.56 Å and 1 Sn at 1.99 to 2.03 Å (P–O–Sn 126 to 140°)", "O10": "1 P at 1.57 Å, 1 Cu at 1.94 Å (P–O–Cu 127°) and 1 Sn at 2.17 Å"}, "shortest_distances_of_other_pairs_Å": {"Cu–Sn": 3.72}, "lowest_mixture_of_other_formulas": [{"formula": "Cu3(PO4)2", "space_group": "P-1", "share_of_atoms": 0.542, "formation_energy_eV_per_atom": -1.667, "structure_is_from": "the Materials Project"}, {"formula": "SnP2O7", "space_group": "P-1", "share_of_atoms": 0.417, "formation_energy_eV_per_atom": -2.238, "structure_is_from": "the Materials Project"}, {"formula": "O2", "space_group": "C2/m", "share_of_atoms": 0.042, "formation_energy_eV_per_atom": -0.028, "structure_is_from": "the Materials Project"}], "energy_above_that_mixture_meV_per_atom": 80}, "structure": {"cell": {"a": 5.027, "b": 5.987, "c": 9.917, "beta": 92.35}, "sites": [["Cu", "1a", 0, 0, 0], ["Cu", "1a", 0.243, 0, 0.4977], ["Cu", "1b", 0.5023, 0.5, 0.8861], ["Sn", "1b", 0.8362, 0.5, 0.403], ["P", "1a", 0.4342, 0, 0.8051], ["P", "1a", 0.8019, 0, 0.2883], ["P", "1b", 0.2995, 0.5, 0.59], ["P", "1b", 0.961, 0.5, 0.0789], ["O", "1a", 0.0993, 0, 0.3221], ["O", "1a", 0.1347, 0, 0.8309], ["O", "1a", 0.4632, 0, 0.6527], ["O", "1a", 0.76, 0, 0.1345], ["O", "1b", 0.031, 0.5, 0.2321], ["O", "1b", 0.2631, 0.5, 0.7407], ["O", "1b", 0.5934, 0.5, 0.5608], ["O", "1b", 0.6564, 0.5, 0.0583], ["O", "2c", 0.0946, 0.299, 0.0132], ["O", "2c", 0.1354, 0.3084, 0.5175], ["O", "2c", 0.5842, 0.2, 0.8712], ["O", "2c", 0.6602, 0.2052, 0.3507]], "relaxed_in": "r²SCAN", "before_relaxation": {"source": "a calculated one from the Materials Project", "space_group": "Pm", "cell": {"a": 5.135, "b": 6.065, "c": 9.986, "beta": 92.37}, "sites": [["Cu", "1a", 0, 0, 0], ["Cu", "1a", 0.2246, 0, 0.5012], ["Cu", "1b", 0.4997, 0.5, 0.8869], ["Sn", "1b", 0.8257, 0.5, 0.4019], ["P", "1a", 0.4325, 0, 0.8037], ["P", "1a", 0.7913, 0, 0.2889], ["P", "1b", 0.2926, 0.5, 0.5911], ["P", "1b", 0.9614, 0.5, 0.08], ["O", "1a", 0.0859, 0, 0.3254], ["O", "1a", 0.1367, 0, 0.8283], ["O", "1a", 0.4578, 0, 0.6491], ["O", "1a", 0.758, 0, 0.1353], ["O", "1b", 0.0317, 0.5, 0.2343], ["O", "1b", 0.2555, 0.5, 0.7412], ["O", "1b", 0.583, 0.5, 0.561], ["O", "1b", 0.6612, 0.5, 0.0605], ["O", "2c", 0.0963, 0.3005, 0.0147], ["O", "2c", 0.1281, 0.3089, 0.5179], ["O", "2c", 0.5839, 0.1986, 0.8672], ["O", "2c", 0.6501, 0.2042, 0.3509]]}}, "notes_on_the_results": {"notes": ["Through their 4 O, Cu1 and Cu3 each share corners with 4 P. Through its 4 O, Cu2 shares corners with 2 Sn and 4 P. Through its 6 O, Sn shares an edge with 1 P, and corners with 2 Cu and 4 P. Through its 4 O, each P shares an edge with 0 to 1 Sn, and corners with 2 to 4 Cu and 0 to 2 Sn.", "Without a U, the gap in r²SCAN of a compound with moments on an open d shell can be several times too narrow."]}, "run_times": {"relaxation_and_ground_state": ["The learned potential PET-MAD, first guess at the structure, which DFT may not use (24 atoms): 18 s on 4 vCPUs (AMD EPYC).", "r²SCAN single point (24 atoms, 36 k-points, spin-polarised): 45 s on 4 vCPUs (AMD EPYC).", "r²SCAN single point, 17 runs: from 14 s (24 atoms, 96 k-points, light settings) to 70 s (48 atoms, 48 k-points, spin-polarised, light settings) on 16 vCPUs (AMD EPYC), summing to 11 min.", "r²SCAN relaxation, 3 runs: from 52 s (24 atoms, 140 k-points, 7 steps) to 85 s (24 atoms, 126 k-points, spin-polarised, 8 steps) on 16 vCPUs (AMD EPYC), summing to 3.6 min.", "r²SCAN single point with band energies, 4 runs (48 atoms, spin-polarised): from 43 s (24 k-points, bands at 14 k-points) to 3.0 min (64 k-points, bands at 90 k-points) on 16 vCPUs (AMD EPYC), summing to 6.7 min.", "r²SCAN+SOC single point with band energies (48 atoms, 24 k-points, bands at 14 k-points): 15 min on 16 vCPUs (AMD EPYC).", "Together these used 9.6 vCPU-hours."]}}